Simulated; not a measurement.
{"conductor": "MoSi2 (C11b)", "boundary": "(201)[010] symmetric tilt boundary", "disorientation_deg": 23, "series": ["The resistance of grain boundaries in MoSi2 (C11b): symmetric tilt about [010]", "The resistance of grain boundaries in MoSi2 (C11b): twins by 180° about the boundary's normal", "The resistance of the (201)[010] symmetric tilt boundary in C11b conductors"], "method": "Landauer transmission at zero bias between two semi-infinite perfect crystals, from plane-wave PAW DFT in our DFT code, in r²SCAN, PBEsol and LAK (the meta-GGA of Lebeda, Aschebrock and Kümmel), all on one structure. The junction's potential comes from a slab of 265 atoms, with about 25 Å or more of each crystal, k-points that span 57 Å or more, Fermi–Dirac occupations at 300 K and no search for lower electronic states. Each crystal's potential comes from a bulk run of its own. The plane waves fade out smoothly around 450 eV in r²SCAN, 300 eV in PBEsol and 570 eV in LAK. The conductance per area, G, is averaged over the electrons' energies at 300 K, with the atoms at rest, and is summed over 416 inequivalent k-points in r²SCAN, which the program refined. With G₁ and G₂ the perfect crystals' ballistic conductances, the specific resistance is 1/G − (1/G₁ + 1/G₂)/2, a formula that takes the arriving electrons' directions to be randomised. 1 fΩ m² is 10⁻¹⁵ Ω m². In r²SCAN, PBEsol and LAK we left out the program's second self-consistent run, at 300 K and on refined k-points.", "structure_found_by": "The clean boundary is flat, ordered and at 0 K. 1,048 trials on interatomic potentials, ranked by the learned potential PET-MAD, proposed its forms, at the crystal's own composition. r²SCAN relaxed the best in a periodic bicrystal, whose boundaries are about 14 Å apart, and this is the lowest that ended soundly, or the simplest that ties with it. It was then set between two perfect crystals at r²SCAN's lattice, which were held at the offset of that bicrystal's grains, and r²SCAN relaxed the 19 Å between them again, in a slab with about 7 Å or more of each.", "tests": "On 15 ordered grain boundaries in 11 conductors, 25 Å of each crystal in the slab changed the resistance by at most 0.5%. Relaxing a region about 10 Å thicker around each of those boundaries changed its resistance by at most 2%. As a second code, SIESTA with TBtrans repeated 200 of our smaller ordered boundaries in PBEsol, on the same structures and by the same formula. Of those, 95 had a guest, and 183 were drawn at random. It gave no result on 2 more. Our DFT code's whole resistance differed from SIESTA's by a median 1.3%, and by at most 20%.", "lab_check": "We found no usable measurement of the resistance of a boundary or fault in such a compound. On elemental metals' clean boundaries this method missed its lab check, as in earlier studies, since real polycrystals resisted up to several times as much.", "doubts": ["Some of these results are doubtful; see the notes after them."], "results": {"r²SCAN": {"specific_resistance_fOhm_m2": 11.1, "conductance_per_fOhm_m2": 0.0509, "perfect_crystal's_ballistic_conductance_per_fOhm_m2": 0.118, "percent_of_channels_reflected": 56.7, "program's_estimate_of_the_k_sum's_error_in_the_conductance_percent": 1.0}, "PBEsol": {"specific_resistance_fOhm_m2": 10.6, "conductance_per_fOhm_m2": 0.05441, "perfect_crystal's_ballistic_conductance_per_fOhm_m2": 0.128, "percent_of_channels_reflected": 57.6, "program's_estimate_of_the_k_sum's_error_in_the_conductance_percent": 0.9}, "LAK": {"specific_resistance_fOhm_m2": 11.9, "conductance_per_fOhm_m2": 0.04689, "perfect_crystal's_ballistic_conductance_per_fOhm_m2": 0.106, "percent_of_channels_reflected": 55.9, "program's_estimate_of_the_k_sum's_error_in_the_conductance_percent": 1.0}}, "range_across_methods_as_percent_of_their_mean": 11.9, "resistivity_that_one_such_boundary_across_a_line_every_10_nm_would_add_uOhm_cm": {"r²SCAN": 111, "PBEsol": 106, "LAK": 119}, "copper_calculated_likewise": {"boundary": "Σ5 (210)[001] symmetric tilt boundary", "specific_resistance_fOhm_m2": {"r²SCAN": 0.142, "PBEsol": 0.14, "LAK": 0.146}, "this_boundary's_over_that": {"r²SCAN": 78, "PBEsol": 76, "LAK": 82}}, "the_boundary": {"about": "In r²SCAN, for the clean boundary in the periodic bicrystal. A bond joins unlike atoms within 3.28 Å. An atom is disturbed if its neighbours lie, as a root mean square, over a tenth of the shortest bond from their places in either grain.", "lattice_constants_A": [3.202, 3.202, 7.818], "energy_J_m2": 2.064, "excess_volume_A3_per_A2": 0.26, "repeat's_area_A2": 51.1, "the_boundary's_plane_is": "no mirror or glide plane", "disturbed_atoms_per_nm2": 43.1, "net_bonds_missing_per_nm2": 11.7, "shortest_distances_A": {"bicrystal": {"Mo–Mo": 3.08, "Mo–Si": 2.39, "Si–Si": 2.2}, "bulk": {"Mo–Mo": 3.2, "Mo–Si": 2.6, "Si–Si": 2.58}}}, "its_electrons": {"method": "r²SCAN", "percent_reflected_at_0.15_eV_below_the_Fermi_level_at_it_and_0.15_eV_above": [55, 57, 57]}, "structure": {"repeat_in_the_plane_A": [[3.2018, 0.0, 0.0], [0.0, 15.9607, 0.0]], "lower_crystal": {"fills_the_heights_below_A": 3.955, "vectors_A": [[3.2018, 0.0, 0.0], [0.0, 15.9607, 0.0], [-1.6009, -4.1508, 0.7842]], "atoms_A": [["Mo", 0.8, 0.64, 6.178], ["Si", 0.8, 3.208, 6.704], ["Si", 0.8, 5.731, 7.22]]}, "atoms_between_A": [["Si", 0.8, 6.378, 4.078], ["Si", 2.401, 15.659, 4.337], ["Mo", 0.8, 8.942, 4.618], ["Si", 2.401, 2.231, 4.854], ["Si", 0.8, 11.502, 5.136], ["Mo", 2.401, 4.797, 5.401], ["Si", 0.8, 14.025, 5.638], ["Si", 2.401, 7.364, 5.935], ["Mo", 0.8, 0.646, 6.159], ["Si", 2.401, 9.883, 6.454], ["Si", 0.8, 3.226, 6.706], ["Mo", 2.401, 12.445, 6.959], ["Si", 0.8, 5.741, 7.23], ["Si", 2.401, 14.999, 7.427], ["Mo", 0.8, 8.305, 7.77], ["Si", 2.401, 1.608, 7.957], ["Si", 0.8, 10.878, 8.299], ["Mo", 2.401, 4.159, 8.541], ["Si", 0.8, 13.386, 8.797], ["Si", 2.401, 6.704, 9.06], ["Mo", 0.8, -0.01, 9.227], ["Si", 2.401, 9.276, 9.6], ["Si", 0.8, 2.655, 9.867], ["Mo", 2.401, 11.826, 10.124], ["Si", 0.8, 5.123, 10.471], ["Si", 2.401, 14.363, 10.62], ["Si", 2.401, 0.974, 10.79], ["Mo", 0.8, 7.673, 10.848], ["Si", 0.8, 10.251, 11.522], ["Mo", 2.401, 3.532, 11.695], ["Si", 0.8, 12.764, 12.013], ["Si", 2.401, 6.126, 12.281], ["Mo", 0.8, 15.354, 12.406], ["Si", 2.401, 8.566, 12.547], ["Si", 2.401, 1.267, 12.964], ["Mo", 2.401, 11.173, 13.3], ["Si", 0.8, 4.758, 13.773], ["Si", 2.401, 13.877, 13.804], ["Mo", 0.8, 2.32, 14.389], ["Si", 2.401, 9.044, 14.787], ["Si", 0.8, 15.656, 14.911], ["Mo", 2.401, 6.413, 15.033], ["Si", 0.8, 12.893, 15.349], ["Si", 2.401, 3.909, 15.594], ["Mo", 0.8, 10.526, 15.946], ["Si", 2.401, 1.305, 16.116], ["Si", 0.8, 7.957, 16.357], ["Mo", 2.401, 14.672, 16.623], ["Si", 0.8, 5.473, 16.841], ["Si", 2.401, 12.12, 17.191], ["Mo", 0.8, 2.881, 17.419], ["Si", 2.401, 9.568, 17.712], ["Si", 0.8, 0.309, 17.948], ["Mo", 2.401, 7.019, 18.21], ["Si", 0.8, 13.732, 18.473], ["Si", 2.401, 4.464, 18.714], ["Mo", 0.8, 11.172, 19.003], ["Si", 2.401, 1.943, 19.238], ["Si", 0.8, 8.595, 19.524], ["Mo", 2.401, 15.323, 19.758], ["Si", 0.8, 6.076, 20.025], ["Si", 2.401, 12.755, 20.307], ["Mo", 0.8, 3.515, 20.554], ["Si", 2.401, 10.226, 20.825], ["Si", 0.8, 0.95, 21.077], ["Mo", 2.401, 7.661, 21.344], ["Si", 0.8, 14.384, 21.597], ["Si", 2.401, 5.094, 21.866], ["Mo", 0.8, 11.813, 22.122], ["Si", 2.401, 2.571, 22.38], ["Si", 0.8, 9.242, 22.658], ["Mo", 2.401, 0.004, 22.9], ["Si", 0.8, 6.717, 23.171]], "upper_crystal": {"fills_the_heights_above_A": 23.3, "vectors_A": [[-3.2018, 0.0, 0.0], [0.0, -15.9607, 0.0], [1.6009, 4.1508, 0.7842]], "atoms_A": [["Mo", 2.401, 15.321, 19.772], ["Si", 2.401, 12.753, 20.297], ["Si", 2.401, 10.23, 20.814]]}}, "notes_on_the_results": {"doubts": ["In r²SCAN, PBEsol and LAK: a crystal has few channels. ", "In the transmission's longer slab r²SCAN leaves a force of 0.14 eV/Å on a relaxed atom."]}, "run_times": ["r²SCAN relaxation between two leads, in our DFT code (127 atoms): 11 s on one H200.", "r²SCAN transmission in our DFT code (265 atoms): 3,701 s on 32 vCPUs (Intel Xeon).", "PBEsol transmission in our DFT code (265 atoms): 1,491 s on 32 vCPUs (AMD EPYC).", "LAK transmission in our DFT code, in which at least one calculation stopped for want of memory (265 atoms): 2,664 s on 32 vCPUs (Intel Xeon).", "LAK transmission in our DFT code (265 atoms): 238 s on one H100."]}